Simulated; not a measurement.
{"series": "Selective deposition: Hf(NMe₂)₄ [tetrakis(dimethylamido)hafnium], after hexyne [3-hexyne], on two surfaces. The first is bare W(110), and the second is each member in turn", "what_changes": "the second surface", "about": "These values are gathered from the members' own records, and the series may have further members that aren't given here. A pair of members is compared in the methods that have both. The methods disagree on it if two put it in opposite orders, each by more than any stated margin, and it's otherwise too close to tell if one is within that margin. Signs are counted likewise. A percentage is null where the mean size is within the margin. Agreement between methods doesn't show that they're right.", "quantities": [{"quantity": "the inhibitor's binding energy on the first clean surface less that on the second, in eV, which is negative where the first binds it more strongly", "methods_and_checks": ["Plane-wave PAW DFT, on periodic slabs. Learned potentials quenched any glass and proposed the poses and paths, and r²SCAN+rVV10 refined the lowest, so it gives the structures, bond lengths and charges. The other functionals' energies are single points on those structures, with hybrids only where the slab has a gap. A lower pose or path may exist, and only a few sorts of first reaction were searched. This method's transition states missed our check against measurements: r²SCAN+rVV10 put 18 of 19, mostly of small molecules on silicon and metals, lower against the gas than experiments do, and was off by 0.38 eV on average (76% of their mean size, or 3.7 decades in a rate at 250 °C), and rev-vdW-DF2 by 0.30 eV (59%). A second check judged r²SCAN+rVV10's mean errors by pass marks that we fixed beforehand. Its measurements are mostly of small molecules, and its desorptions mostly of weakly bound ones, near 200 K. The 55 free-energy barriers to desorption from metals were 22% off, mostly too high, which passes, but is no better than guessing one value for all (rev-vdW-DF2 was 30% off, mostly too low, and misses). Without Au and Ag r²SCAN+rVV10's error is 32%, which would miss. The 31 on bare oxides and graphite were 18% off, which passes (rev-vdW-DF2 was 29% off, and misses). The 20 prefactors of desorption were 1.5 decades off, mostly too high, which only just passes, but is no better than guessing one value for all. The 16 free-energy barriers to a first reaction on metals were 26% off, mostly too low, which misses (rev-vdW-DF2 was 26% off, mostly too low, and misses). The 14 free-energy barriers to a layer's decomposition on metals were 51% off, mostly too high, which misses, and is no better than guessing one value for all (rev-vdW-DF2 was 50% off, and misses). The worst was four times too high, in a perfect layer that left its fragments no free site, and 3 more layers gave no value. The 10 chances that a precursor reacts at a collision were 4.2 decades off, too high in 8, which misses, and is no better than guessing one value for all (rev-vdW-DF2 was 4.0 decades off, too high in 8, and misses). About half of those references are our estimates from the dose that saturates a face, whereas the calculation is for its best site. The 12 chances that H₂ or CH₄ reacts at a collision with a metal were 1.6 decades off, too high in 12, which passes (rev-vdW-DF2 was 1.0 decades off, too high in 10, and passes). The 43 full layers' densities were 27% off, which misses. On metals the outcome was right for 42 of 43 molecules that react on heating, and 18 of 27 that leave whole, which misses. Another 5 of its slowest cases hadn't ended. No rate was checked for a precursor of Mo, Ru or Hf, on a native oxide, or for any precursor on a layer. These are calculated steps on ideal slabs, and no forecast of whether or where a film grows, even where the methods agree. A rule that we built on such steps called 22 of 50 published cases of selective deposition rightly (44%), where always saying “no selectivity” gets 25."], "members": [{"member": "AlN(0001), with NH₂ on three in four of the top Al atoms and NH₃ on the rest", "r²SCAN+rVV10": -4.48, "rev-vdW-DF2": -4.01, "optB88-vdW": -3.63}, {"member": "amorphous HfO₂ with 6.7 OH per nm²", "r²SCAN+rVV10": -4.08, "rev-vdW-DF2": -3.71, "optB88-vdW": -3.29}, {"member": "amorphous Si₃N₄ with 4.3 NH₂ and 4.3 NH per nm²", "r²SCAN+rVV10": -4.29, "rev-vdW-DF2": -3.79, "optB88-vdW": -3.41}, {"member": "amorphous Ta₂O₅ with 4.7 OH per nm²", "r²SCAN+rVV10": -4.03, "rev-vdW-DF2": -3.61, "optB88-vdW": -3.2}, {"member": "amorphous TiO₂ with 4.1 OH per nm²", "r²SCAN+rVV10": -4.09, "rev-vdW-DF2": -3.65, "optB88-vdW": -3.21}, {"member": "hydroxylated monoclinic ZrO₂(-111), with 4.5 bridging OH per nm²", "r²SCAN+rVV10": -4.22, "rev-vdW-DF2": -3.82, "optB88-vdW": -3.41}, {"member": "methylated amorphous SiO₂ (a model of SiOCH), with 2.8 Si–CH₃ and 1.4 OH per nm²", "r²SCAN+rVV10": -4.27, "rev-vdW-DF2": -3.76, "optB88-vdW": -3.35}, {"member": "β-Si₃N₄(0001) with 6.0 OH and 6.0 NH per nm²", "r²SCAN+rVV10": -4.38, "rev-vdW-DF2": -3.92, "optB88-vdW": -3.55}], "agreement": {"margin": 0.05, "all methods": {"on_each_member's_sign": {"agree": 8, "disagree": 0}, "on_each_pair's_order": {"agree": 21, "disagree": 0, "too_close_to_tell": 7}}, "rev-vdW-DF2 against r²SCAN+rVV10": {"on_each_member's_sign": {"agree": 8, "disagree": 0}, "on_each_pair's_order": {"agree": 21, "disagree": 0, "too_close_to_tell": 7}, "mean_difference": 0.446, "mean_absolute_difference_as_percent_of_the_mean_size": 10.5, "mean_absolute_difference_in_changes_between_members_as_percent_of_their_mean_size": 31.1}, "optB88-vdW against r²SCAN+rVV10": {"on_each_member's_sign": {"agree": 8, "disagree": 0}, "on_each_pair's_order": {"agree": 22, "disagree": 0, "too_close_to_tell": 6}, "mean_difference": 0.849, "mean_absolute_difference_as_percent_of_the_mean_size": 20.1, "mean_absolute_difference_in_changes_between_members_as_percent_of_their_mean_size": 27.0}}}]}